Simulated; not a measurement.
{"formula": "Au8Zn2Al", "space_group": "C2/m", "property": "optical response and colour of a metal", "method": {"name": "r²SCAN", "program": "dft", "known_error": "In our tests on 21 metals, its reflectance near 633 nm missed the measured one by 4 percentage points in the median, but by 19 to 28 in copper, TiN and AuAl₂, and in an earlier test by 38 in VN."}, "notes": ["The spectrum is that of independent particles, without local fields or spin–orbit coupling. The free electrons' damping isn't calculated, but taken as 0.1 eV. The transitions between bands are smeared by 0.1 eV, and their lifetimes, which would smooth peaks and dips, are left out.", "A reflectance is a flat surface's at normal incidence, and the colour is that of its mirror reflection in daylight. They and ε are means over polarisations. The film is free-standing and has that mean ε, and the sunlight is AM1.5G. The sphere is far smaller than the wavelength, and a value for a range is a mean over photon energy.", "r²SCAN puts the filled d bands of Au too high, so any transitions from them begin too low, in a true metal by some tenths of an eV.", "The lowest plasmon is taken as the first energy at which ε₁ rises through zero with an ε₂ under 2, or under 5 if that zero is sharp."], "structure": {"cell": {"a": 14.645, "b": 4.29, "c": 6.473, "beta": 113.69}, "sites": [["Au", "4i", 0.1174, 0, 0.428], ["Au", "4i", 0.1564, 0, 0.9038], ["Au", "4i", 0.3213, 0, 0.7763], ["Au", "4i", 0.4832, 0, 0.249], ["Zn", "4i", 0.309, 0, 0.3235], ["Al", "2a", 0, 0, 0]], "relaxed_in": "r²SCAN", "starting_structure": "a calculated one from the Alexandria database"}, "values": {"unscreened_plasma_energy_of_free_electrons_eV": 6.7, "least_unscreened_plasma_energy_over_polarisations_eV": 6.11, "polarisation_of_plasmon_and_onset": "in the direction in which the crystal conducts best", "lowest_plasmon_eV": null, "interband_onset_eV": null, "reflectance_percent": {"450 nm": 62, "550 nm": 71, "633 nm": 75, "650 nm": 76}, "permittivity_at_633_nm": {"ε1": -15, "ε2": 14}, "interband_ε2": {"0.5 eV": 102, "0.75 eV": 54, "1 eV": 37, "1.25 eV": 28, "1.5 eV": 21, "2 eV": 13, "3 eV": 7.7, "5 eV": 4.4}, "plasmonic_quality_−ε1/ε2_at_633_nm": 1.1, "colour_CIELAB": {"L*": 87, "a*": 0, "b*": 8, "C*": 8}, "sunlight_absorbed_by_an_opaque_piece_percent": 24, "daylight_through_a_10_nm_film_percent": 30, "width_of_hyperbolic_range_eV": 0.0, "absorption_of_a_small_sphere_in_water_um2_per_um3": {"400 to 700 nm": 21, "700 to 1350 nm": 2.7}, "mean_interband_ε2_from_800_to_2500_nm": 43}, "ground_state": {"method": "r²SCAN", "program": "dft", "energy_above_hull_meV_per_atom": 15, "magnetic_order": "none"}, "notes_on_the_results": {"notes": ["The free electrons' plasma energy is 6.70 eV (7.3 along b, 6.6 perpendicular to the ab plane and 6.1 along a). The plasmon is given for light polarised in the direction in which the crystal conducts best. That polarisation's ε₁ first rises through zero at 5.86 eV, but with an ε₂ of 4.0 that is too damped to count as a plasmon. With such a loss a zero counts only if its width is under a fifth of its energy, and this one's width is 4.66 eV. That polarisation has no plasmon up to 22 eV.", "For light polarised in the direction in which the crystal conducts best, the ε₂ of the transitions between bands is already over 1 at 0.3 eV, the lowest energy that is looked at, so no onset is given.", "At 633 nm, depending on the polarisation, the reflectance runs from 70 to 79%, a contrast of 8 points by the unrounded values.", "The absorption of a small sphere of it in water has no strong, clear peak between 0.5 and 5 eV, but rises to 93 μm² per μm³ by 5 eV. The sphere's plasmon needs ε₁ near −3.5 and a small ε₂.", "From 5.47 eV to 5.98 eV, ε₁ is negative for one polarisation and positive for another. But to count as hyperbolic it has to be larger in size than ε₂ in both, and no such range is 0.05 eV wide. Within that stretch it comes nearest at 5.85 eV, where ε is −0.23 + 3.8i nearly perpendicular to the bc plane and 0.24 + 4.0i at 9° from c."]}, "run_times": {"this_property": ["r²SCAN single point with independent-particle optics (11 atoms, 320 k-points, 80-point k-mesh for the optics, 148 bands, k·p interpolation between the k-points): 39 s on 16 vCPUs (AMD EPYC)."]}}